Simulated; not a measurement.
{"formula": "KCa4(BO3)3", "space_group": "Ama2", "property": "doping limits", "method": {"name": "r²SCAN supercells of the charged native defects, at one k-point, corrected for their size, and set against HSE06's band edges", "program": "VASP 6.6.1, with our DFT code for the band edges and the permittivity, and pydefect 0.10.1 for the correction", "known_error": "Where two crystals' limits differed by 0.75 eV or more, the one with the lower value had reached the higher measured carrier density in 26 of 26 p-type pairs, mostly against three oxides, and 36 of 47 n-type ones, and in wide gaps the limits can be too hopeful by 0.7 eV or more."}, "notes": ["A limit is the Fermi level at which the first of these native defects costs nothing, and says nothing of whether a dopant dissolves or is shallow.", "The remaining notes are on the crystal's structure and ground state.", "The gap in r²SCAN is typically 20 to 30% too narrow, by our tests."], "caution": "Some of these results are doubtful; see the notes after them.", "structure": {"cell": {"a": 10.602, "b": 11.477, "c": 6.508}, "sites": [["K", "4b", 0.25, 0.0812, 0.0005], ["Ca", "4a", 0, 0, 0.469], ["Ca", "4b", 0.25, 0.3468, 0.2413], ["Ca", "8c", 0.0288, 0.2866, 0.6102], ["B", "4a", 0, 0, 0.8963], ["B", "4b", 0.25, 0.1211, 0.4438], ["B", "4b", 0.25, 0.3267, 0.8184], ["O", "4a", 0, 0, 0.1063], ["O", "4b", 0.25, 0.0342, 0.586], ["O", "4b", 0.25, 0.3523, 0.6134], ["O", "8c", 0.0264, 0.3983, 0.2909], ["O", "8c", 0.1376, 0.1657, 0.3636], ["O", "8c", 0.1379, 0.3087, 0.924]], "relaxed_in": "r²SCAN", "starting_structure": "a measured one from the Crystallography Open Database"}, "values": {"host_band_gap_eV": 6.49, "p_type_limit_above_valence_band_eV": 1.05, "n_type_limit_below_conduction_band_eV": 1.74, "growth_for_these_limits": "the best for each doping", "are_only_lower_bounds": true}, "ground_state": {"method": "r²SCAN", "program": "our DFT code", "energy_above_hull_meV_per_atom": 0, "magnetic_order": "none"}, "notes_on_the_results": {"notes": ["The limits are from vacancies of K, Ca, B and O; the vacancy of a whole BO₃ ion; interstitial K, Ca, B and O; the antisites O on K, O on Ca, O on B, K on O, Ca on O, Ca on K, B on O and K on Ca. Of the sites of O, only three were calculated. Net charges are in brackets, with any spin. With its electrons paired, each is taken at its usual charges, or, if it has none, at growing charges of both signs, up to one that is too great for it, and beyond 4 only as far as its ions' full charges lead. Unpaired electrons are tried where one of those states has a level for them. A listed state needn't be the defect's stable one anywhere in the gap, and at a high charge may include carriers that the host traps beside it. No molecular ion was calculated as an interstitial. The supercell has 102 atoms, and its images lie 10.6 Å apart. There, at one mean-value k-point, away from Γ, VASP relaxed 161 defect structures with PBEsol, and then, with r²SCAN, each defect's best at each charge that it held. A relaxation stops, often at its first step in the second functional, once it is predicted to gain under 4 meV more in the first or 8 meV in the second, and that gain is counted. One that runs out of steps may have up to 50 meV left. The size correction (after Kumagai and Oba) uses a static permittivity of 9 to 25 by axis.", "Aligned by the mean electrostatic potential, HSE06's valence-band top lies 0.81 eV below r²SCAN's, and its conduction-band bottom 0.26 eV above r²SCAN's, whose gap is 5.42 eV with the supercell's settings. The chemical potentials are bounded by the crystal's competing phases, calculated in our DFT code with r²SCAN at 0 K, and by O₂ at 1000 K and 1 bar, with free energies from CODATA and the NIST-JANAF tables. Any lower form of its own formula is ignored.", "p-type limit: 1.05 eV, counted from the valence-band top into the gap. With the Fermi level there, Ca on K (+) costs nothing. This is in the growth that favours p-type doping most, with chemical potentials, counted from the elements at 0 K, of −2.01 eV for K, −5.65 eV for Ca, −5.66 eV for B and −1.10 eV for O, in equilibrium with O₂ gas at 1000 K and 1 bar, solid KCaBO₃ from Alexandria and solid KBO₂ from the Materials Project. The limit depends on how stable solid KCaBO₃ really is, for which only a predicted structure was used.", "In that growth, with the Fermi level at the valence-band top, the formation energies, in the order in which the donors would pin it, are −1.05 eV for Ca on K (+), −1.95 eV for the O vacancy (2+), −2.69 eV for the BO₃ vacancy (3+), −1.83 eV for Ca on O (4+), −1.25 eV for K on O (3+), −0.82 eV for interstitial B (3+), 0.14 eV for interstitial Ca (2+), 0.64 eV for the BO₃ vacancy (2+, spin 1/2), 1.76 eV for Ca on O (3+, spin 1/2), 3.40 eV for B on O (3+), 1.29 eV for interstitial K (+), 2.77 eV for K on O (2+, spin 1/2), 2.79 eV for interstitial B (2+, spin 1/2), 1.82 eV for the O vacancy (+, spin 1/2), 5.42 eV for Ca on O (2+), 6.07 eV for B on O (2+, spin 1/2), 3.45 eV for O on B (+), 4.86 eV for interstitial Ca (+, spin 1/2), 6.71 eV for K on O (+), 9.87 eV for B on O (+) and 9.98 eV for Ca on O (+, spin 1/2). Ca on K (+) has 8 O at 2.43 to 2.72 Å, 4 B at 2.74 to 2.98 Å and 1 Ca at 3.28 Å, where K had 10 O at 2.73 to 3.24 Å, 4 B at 2.89 to 3.06 Å and 1 Ca at 3.17 Å (of which 2 O are now 3.50 Å away), and lies 0.3 Å off the site.", "n-type limit: 1.74 eV, counted from the conduction-band bottom into the gap. With the Fermi level there, the K vacancy (−) costs nothing. This is in the growth that favours n-type doping most, with chemical potentials, counted from the elements at 0 K, of 0.00 eV for K, −1.47 eV for Ca, −0.31 eV for B and −4.96 eV for O, in equilibrium with elemental K, solid CaB₆ from the Materials Project and solid CaO from the Materials Project.", "In that growth, with the Fermi level at the conduction-band bottom, the formation energies, in the order in which the acceptors would pin it, are −1.74 eV for the K vacancy (−), −1.40 eV for K on Ca (−), −2.72 eV for the Ca vacancy (2−), −1.95 eV for interstitial O (2−), −2.75 eV for O on K (3−), −2.46 eV for the B vacancy (3−), −2.70 eV for O on B (5−), 0.44 eV for O on B (4−, spin 1/2), 0.34 eV for O on K (2−, spin 1/2), 0.62 eV for B on O (3−), 0.65 eV for B on O (2−, spin 1/2), 0.95 eV for the B vacancy (2−, spin 1/2), 2.97 eV for O on B (3−), 4.94 eV for K on O (3−), 3.82 eV for O on Ca (2−), 2.17 eV for interstitial O (−, spin 1/2), 2.35 eV for B on O (−), 5.20 eV for K on O (2−, spin 1/2), 5.40 eV for Ca on O (2−), 6.16 eV for O on B (2−, spin 1/2), 3.22 eV for the Ca vacancy (−, spin 1/2), 4.74 eV for O on K (−), 5.60 eV for K on O (−), 6.35 eV for Ca on O (−, spin 1/2), 8.02 eV for O on Ca (−, spin 1/2) and 9.82 eV for O on B (−). For a lower form of O on B (3−) and a lower form of O on B (5−) there is only a rough estimate from PBEsol, by which each would pin the Fermi level later. Around the K vacancy (−), its 10 nearest O (at first 2.73 to 3.24 Å away) move about 0.05 Å outwards, its 4 nearest B (at first 2.89 to 3.06 Å away) move about 0.05 Å inwards, and its nearest Ca (at first 3.17 Å away) moves about 0.15 Å inwards.", "HSE06 often falls short in a gap this wide. DD-RSH-CAM, a hybrid whose exact exchange follows the crystal's screening in r²SCAN, puts the band edges 8.5 eV apart, by our DFT code and without spin–orbit coupling. In oxides that is often 0.5 eV or more too wide. With its edges in place of HSE06's, the same defects would give a p-type limit of 2.53 eV and an n-type limit of 2.32 eV. In our tests on four oxides and nitrides, published n-type limits lay within about 0.2 eV of DD-RSH-CAM's, and three p-type ones between the two hybrids'.", "O on K (+), O on Ca (2+), O on Ca (+), O on B (3+), O on B (2+), Ca on K (2+), B on O (5+) and B on O (4+) are left out, since each doesn't hold that charge here, and takes electrons from the valence band or from distant atoms. Ca on O (4−) and Ca on O (3−) are left out, since each doesn't hold that charge here, and gives electrons to the conduction band or to distant atoms. O on Ca (4−) is left out, since it gave no energy, so a limit may in truth lie deeper in the gap. Whether a defect holds a charge was tested only in PBEsol or r²SCAN, so a state that is left out might be held with the Fermi level between r²SCAN's band edge and HSE06's. One of the runs for each of O on K (+), O on Ca (2+), O on B (3+), Ca on O (3+, spin 1/2), B on O (3+), B on O (5+), O on K (2−, spin 1/2), O on B (5−) and Ca on O (4−) gave no usable energy, so a cheaper form may have been missed. A hole or an electron in a wide orbital that is made of a band's own states is taken to move with that band's edge from r²SCAN to HSE06. The formation energies above include that change, which is 0.81 eV for the Ca vacancy (−, spin 1/2).", "A self-trapped hole in the perfect crystal, which isn't counted here, costs nothing with the Fermi level 1.16 eV above the valence-band top, so by this method it pins the Fermi level there first."]}, "run_times": {"this_property": ["Our DFT code, r²SCAN single point (34 atoms, 24 k-points): 20 s on 4 vCPUs (AMD EPYC).", "Our DFT code, HSE06 single point with band energies (34 atoms, 18 k-points, bands at 3 k-points): 2.5 min on 16 vCPUs (AMD EPYC).", "Our DFT code, r²SCAN single point with band energies (34 atoms, 75 k-points, bands at 4 k-points): 12 s on 16 vCPUs (AMD EPYC).", "Our DFT code, r²SCAN DFPT Γ-point phonons, permittivity and Born charges with their ground state (34 atoms, 24 k-points, further k-points of its own for the field's response): 1.7 min on 16 vCPUs (AMD EPYC).", "pydefect, finite-size charge corrections, 189 runs: 2 to 6 s each on 4 vCPUs, summing to 8.1 min.", "Our DFT code, r²SCAN DFPT permittivity and Born charges with their ground state (34 atoms, 24 k-points, further k-points of its own for the field's response): 37 s on 16 vCPUs (Intel Xeon).", "Our DFT code, RPA@r²SCAN dielectric matrix at one q-point with its ground state (34 atoms, 3 k-points, 1,652 empty bands, 150 eV screening cutoff): 72 s on 16 vCPUs (AMD EPYC).", "Our DFT code, DD-RSH-CAM single point (34 atoms, 18 k-points): 71 s on 16 vCPUs (AMD EPYC).", "Our DFT code, DD-RSH-CAM's screened stand-in single point with band energies (34 atoms, 18 k-points, bands at 3 k-points): 3.4 min on 16 vCPUs (AMD EPYC).", "Its runs, timed or not, include those on the perfect crystal, and any on an element, but not those behind its hull of competing phases."]}}